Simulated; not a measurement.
{"material": "amorphous HfAl₂O₅", "defect": "Bi in place of Al", "method": "These results are calculated by density functional theory, in the hybrid HSE06 unless a key names another functional. The film is modelled by 6 periodic cells, with no surface, which were chosen from 8 for a low energy and a wide gap. First the learned potential PET-MAD-S 1.6 quenched them from the melt at about 70 K/ps, with springs to keep hot anions from pairing. r²SCAN then aged each by keeping whichever of over 100 local disturbances lowered it, and r²SCAN+rVV10 relaxed it to zero stress. Plain r²SCAN then relaxed its atoms once more. Each site is a random Al atom of a cell. The film only relaxes about the defect, and isn't melted or annealed with it, so an impurity that was there during growth may be bonded otherwise. Our plane-wave PAW DFT code relaxed each charge at fixed volume and spin, first in r²SCAN (500 eV) from distorted starts and from the neighbouring charges' structures, and then in HSE06 (450 eV) from the best of those, at the k-point (¼, ¼, ¼), with Γ too for the band edges. Spin–orbit coupling and zero-point motion are left out. Charged cells have Kumagai and Oba's correction, and vertical levels that of Gake et al., both in our own code, with the film's dielectric constants from perturbation theory in r²SCAN, at Γ in one to three of its cells.", "known_error": "In our tests, mostly on vacancies, H and main-group guests in oxides and nitrides, a site's thermodynamic level in HSE06 moved by 0.05 eV in VASP at the same structures (root mean square), by 0.2 in a cell four times as large, and by 0.2 with 60% more starts, which moved a mean of six sites by 0.1. Most hardly moved, and a few by 1 eV or more. Those starts moved HSE06's vertical levels by 0.4 eV, and formation energies in both HSE06 and r²SCAN by 0.2, apart from two sites in Si₃N₄. Where we compared them, HSE06's gaps of such cells lay from about 1.5 eV under measured ones (SiO₂ and AlN) to about 1 over (Nb₂O₅), so whether a level near an edge is in a real film's gap isn't settled.", "check_against_measurements": "In HSE06, eleven vertical levels in amorphous oxides were 0.9 eV from measured absorption, photoemission and detrapping energies (root mean square), which misses our bar of 0.6, though an absorption also has the attraction that these leave out. The error in a change was 1.2 eV, against 2.1 for predicting none. HSE06's thermodynamic levels in two silicate glasses failed against redox potentials in melts: under 80% of pairs were in order, and changes were worse than predicting none. A melt compensates each charge and these cells don't, and the errors follow the defect's charge, by about 1 eV for each unit.", "definitions": "A level is the Fermi level at which two relaxed charges are equal in energy, whatever barrier lies between them. A vertical level keeps the atoms of its first charge, and has no attraction between electron and hole. Each method's edges are its own highest filled and lowest empty levels of the same cell with nothing added. They can be tail states, and they and the film's own traps can lie on the miscoordinated atoms that a fast quench leaves. U is the level at which a charge gains an electron less that at which it loses one. It is given only at sites where every carrier is on or beside the defect, and the spin on the Bi changes in both steps with no bond between anions made or broken, so its mean needn't be the difference of the mean levels. A carrier counts as spread if under about half of it lies in a sphere of 15 atoms' volume. So small a cell can't hold a shallow, hydrogen-like state. A state with no unpaired electron is spin-restricted. Each method has its own state of each charge, which is the lowest that it found, except that one with a spread carrier has to be 0.7 eV lower to count, and one with a carrier trapped elsewhere 0.5 eV. Charges that weren't tried can be lower, as the film itself can trap further carriers. A bond is any contact within 0.45 Å of the covalent radii's sum that no third atom bridges at over 80°. Formation energies have the Fermi level at the method's own valence edge, and exchange atoms with rhombohedral Bi and fcc Al. They leave out what the glass itself gained, where undoing the defect shows a gain. If the Bi held all the change, its formal valence would be the charge plus 3. An atom's spin or share is that in its Voronoi cell.", "charges_tried": ["+2", "+1", "0", "−1"], "site": "4 of 6", "place_angstrom": [8.46, 6.09, 8.1], "bonds_of_the_Al_that_was_there_in_r2scan": "O at 1.80, O at 1.83, O at 1.85, O at 1.91, O at 1.93 Å", "the_host_cells_atoms_by_number_of_bonds_in_r2scan": {"Al": {"4": 11, "5": 14, "6": 3}, "Hf": {"5": 1, "6": 5, "7": 7, "8": 1}, "O": {"3": 56, "4": 14}}, "structure_before_relaxing_made_from_the_r2scan_host": {"lattice_angstrom": [[10.934, -0.14, -0.253], [-0.141, 10.723, 0.307], [-0.256, 0.307, 10.741]], "positions_angstrom": {"Al1": [0.9, 2.64, 5.91], "Al2": [6.84, 1.38, 4.79], "Al3": [3.0, 7.56, 7.32], "Al4": [10.13, 5.94, 3.9], "Al5": [3.9, 10.09, 0.85], "Al6": [1.89, 6.0, 2.63], "Al7": [7.35, 5.9, 5.12], "Al8": [3.39, 3.3, 1.44], "Al9": [8.33, 7.01, 1.86], "Al10": [2.04, 9.38, 3.43], "Al11": [5.08, 3.22, 9.23], "Al12": [4.95, 5.26, 10.71], "Al13": [5.94, 6.22, 2.27], "Al14": [8.97, 0.22, 1.01], "Al15": [9.82, 8.04, 5.86], "Al16": [10.55, 1.04, 7.69], "Al17": [1.89, 9.73, 9.58], "Al18": [10.2, 8.96, 8.16], "Al19": [4.28, 7.53, 0.59], "Al20": [4.8, 0.83, 2.6], "Al21": [3.01, 4.69, 5.43], "Al22": [5.06, 3.91, 3.64], "Al23": [5.84, 6.25, 7.98], "Al24": [6.7, 0.94, -0.03], "Al25": [0.56, 5.75, 6.93], "Al26": [4.24, 2.04, 6.36], "Al27": [8.37, 3.32, 3.87], "Hf28": [4.0, 7.22, 4.4], "Hf29": [5.2, 9.39, 6.72], "Hf30": [0.33, 3.38, 2.32], "Hf31": [2.12, 2.41, 9.11], "Hf32": [7.44, 0.82, 7.65], "Hf33": [1.56, 6.05, 10.22], "Hf34": [10.25, 0.5, 3.95], "Hf35": [8.27, 3.82, 0.59], "Hf36": [10.69, 8.16, 0.79], "Hf37": [6.69, 8.68, 10.14], "Hf38": [0.94, 0.61, 0.81], "Hf39": [10.09, 3.58, 8.93], "Hf40": [7.44, 9.19, 4.22], "Hf41": [1.86, 10.45, 6.56], "O42": [3.47, 10.21, 2.67], "O43": [1.66, 6.58, 8.1], "O44": [9.22, 10.41, 8.23], "O45": [0.13, 1.85, 9.86], "O46": [1.21, 11.11, 8.51], "O47": [4.93, 4.64, 1.82], "O48": [6.63, 3.05, 3.89], "O49": [6.11, 0.31, 3.58], "O50": [8.25, 7.4, 5.01], "O51": [1.39, 4.44, 6.02], "O52": [7.1, 5.65, 6.84], "O53": [1.16, 10.37, 4.58], "O54": [1.91, 2.19, 1.54], "O55": [6.97, 10.4, 6.09], "O56": [7.01, 7.81, 2.64], "O57": [2.44, 1.8, 5.98], "O58": [3.19, 5.27, 3.77], "O59": [5.22, 0.73, 0.87], "O60": [6.11, 3.84, 10.69], "O61": [9.22, 3.45, 2.39], "O62": [10.06, 10.07, 0.39], "O63": [6.19, 1.78, 9.06], "O64": [8.75, 7.68, 0.3], "O65": [9.27, 7.61, 7.56], "O66": [0.29, 8.8, 9.83], "O67": [1.02, 6.71, 1.07], "O68": [3.43, 6.35, 10.47], "O69": [-0.01, 1.0, 6.14], "O70": [8.74, 4.92, 4.53], "O71": [2.76, 9.15, 8.17], "O72": [6.19, 1.91, 6.39], "O73": [0.29, 9.06, 6.97], "O74": [4.41, 7.23, 2.35], "O75": [7.53, 10.19, 0.2], "O76": [0.53, 2.8, 7.7], "O77": [6.3, 9.81, 8.47], "O78": [2.5, 0.6, 10.35], "O79": [4.18, 0.24, 6.24], "O80": [8.42, 4.79, 9.39], "O81": [3.49, 6.19, 6.14], "O82": [5.21, 9.02, 0.2], "O83": [3.61, 3.36, 10.44], "O84": [7.11, 7.07, 8.9], "O85": [5.04, 4.98, 8.83], "O86": [10.49, 1.15, 1.88], "O87": [10.36, 3.62, 0.23], "O88": [-0.1, 6.77, 5.61], "O89": [3.15, 8.67, 5.77], "O90": [0.32, 2.59, 4.22], "O91": [8.98, 2.14, 7.96], "O92": [8.61, 1.71, 4.59], "O93": [10.08, 5.15, 7.61], "O94": [7.62, 5.42, 1.79], "O95": [0.99, 9.52, 2.05], "O96": [8.11, 1.76, 0.65], "O97": [5.64, 8.34, 5.02], "O98": [4.2, 2.47, 2.83], "O99": [4.32, 3.54, 5.32], "O100": [2.15, 4.62, 1.44], "O101": [9.31, 9.54, 5.07], "O102": [4.77, 7.62, 7.74], "O103": [9.88, 7.18, 2.62], "O104": [5.92, 6.62, 0.36], "O105": [5.86, 5.68, 4.08], "O106": [2.15, 7.62, 3.52], "O107": [1.23, 4.25, 9.55], "O108": [3.85, 2.57, 8.04], "O109": [8.52, 10.3, 2.91], "O110": [0.46, 5.19, 3.32], "O111": [2.63, 8.92, 11.02], "Bi112": [8.46, 6.09, 8.1]}}, "gap_in_hse06_ev": 5.54, "gap_in_r2scan_ev": 4.41, "levels": [{"charges": "+2/+1", "above_valence_edge_in_hse06_ev": 1.44, "below_conduction_edge_in_hse06_ev": 4.09, "above_valence_edge_in_r2scan_ev": 0.59}, {"charges": "+1/0", "above_valence_edge_in_hse06_ev": 1.22, "below_conduction_edge_in_hse06_ev": 4.32, "above_valence_edge_in_r2scan_ev": 0.47}, {"charges": "0/−1", "above_valence_edge_in_hse06_ev": 4.61, "below_conduction_edge_in_hse06_ev": 0.93, "above_valence_edge_in_r2scan_ev": 3.72}, {"charges": "+2/0", "above_valence_edge_in_hse06_ev": 1.33, "below_conduction_edge_in_hse06_ev": 4.21, "above_valence_edge_in_r2scan_ev": 0.53}], "vertical_levels": [{"from_charge": "+2", "to_charge": "+1", "above_valence_edge_in_hse06_ev": 2.81, "below_conduction_edge_in_hse06_ev": 2.73}, {"from_charge": "+1", "to_charge": "+2", "above_valence_edge_in_hse06_ev": 0.02, "below_conduction_edge_in_hse06_ev": 5.52}, {"from_charge": "+1", "to_charge": "0", "above_valence_edge_in_hse06_ev": 2.62, "below_conduction_edge_in_hse06_ev": 2.92}, {"from_charge": "0", "to_charge": "+1", "above_valence_edge_in_hse06_ev": 0.07, "below_conduction_edge_in_hse06_ev": 5.47}, {"from_charge": "−1", "to_charge": "0", "above_valence_edge_in_hse06_ev": 3.16, "below_conduction_edge_in_hse06_ev": 2.38}], "u_by_charge_in_hse06_ev": {"+1": -0.23, "0": 3.39}, "states_in_hse06": [{"charge": "+2", "unpaired_electrons": 0, "lowest_of_the_charges_tried_at_fermi_levels": "below 1.33 eV", "formation_energy_in_r2scan_ev": 5.15, "correction_included_in_hse06_ev": 0.97, "bonds_of_the_added_Bi": "O at 1.97, O at 1.99, O at 2.00, O at 2.08, O at 2.10 Å", "other_minima": [{"uncorrected_energy_over_this_in_hse06_ev": 0.91, "unpaired_electrons": 2, "carriers": "some trapped elsewhere in the film"}], "unpaired_electrons_tried_in_either_method": [0, 2], "starts": {"HSE06": 2, "r²SCAN": 16}, "largest_force_ev_per_angstrom": 0.007, "relaxed_positions_of_atoms_that_moved_over_0.15_angstrom": {"Al3": [2.99, 7.71, 7.32], "Al7": [7.28, 5.99, 4.96], "Al18": [10.42, 9.19, 8.11], "Al21": [3.16, 4.71, 5.58], "Al23": [5.37, 6.21, 7.65], "Hf31": [2.18, 2.64, 9.4], "Hf33": [1.5, 6.42, 10.08], "O43": [1.69, 6.67, 7.95], "O46": [0.79, 10.74, 8.58], "O52": [6.86, 5.63, 6.66], "O54": [2.0, 2.22, 1.17], "O58": [3.14, 5.4, 3.99], "O65": [9.32, 7.81, 7.53], "O66": [0.31, 8.49, 9.79], "O73": [0.34, 9.01, 6.83], "O76": [0.68, 2.81, 7.81], "O81": [3.94, 6.11, 6.36], "O83": [3.69, 3.57, 10.49], "O84": [6.81, 7.11, 8.72], "O100": [2.13, 4.52, 1.81], "O102": [4.68, 7.81, 7.91], "O107": [1.2, 4.51, 9.65]}}, {"charge": "+1", "unpaired_electrons": 1, "carriers": "on or beside the defect", "formation_energy_in_r2scan_ev": 5.73, "correction_included_in_hse06_ev": 0.39, "bonds_of_the_added_Bi": "O at 2.02, O at 2.09, O at 2.09, O at 2.19, O at 2.24 Å", "atoms_with_most_spin": [{"atom": "Bi112", "spin": 0.25}, {"atom": "O52", "spin": 0.2, "from_the_added_atom_angstrom": 2.2, "bonds": "Al at 1.76, Al at 1.80, Bi at 2.19 Å"}, {"atom": "O93", "spin": 0.16, "from_the_added_atom_angstrom": 2.2, "bonds": "Al at 1.75, Hf at 2.06, Bi at 2.24 Å"}, {"atom": "O80", "spin": 0.11, "from_the_added_atom_angstrom": 2.1, "bonds": "Hf at 2.08, Bi at 2.09, Hf at 2.11 Å"}], "unpaired_electrons_tried_in_either_method": [1], "starts": {"HSE06": 1, "r²SCAN": 15}, "largest_force_ev_per_angstrom": 0.027, "relaxed_positions_of_atoms_that_moved_over_0.15_angstrom": {"Al3": [2.96, 7.72, 7.37], "Al7": [7.24, 5.97, 4.94], "Al21": [3.15, 4.7, 5.5], "Al23": [5.32, 6.18, 7.64], "Hf39": [10.19, 3.52, 9.03], "O51": [1.52, 4.48, 6.08], "O52": [6.62, 5.58, 6.54], "O58": [3.13, 5.37, 3.88], "O65": [9.23, 7.82, 7.56], "O71": [2.7, 9.29, 8.16], "O80": [8.4, 4.58, 9.44], "O81": [3.87, 6.11, 6.3], "O84": [6.79, 7.02, 8.74], "O93": [10.39, 5.19, 7.85], "O102": [4.67, 7.79, 7.87], "Bi112": [8.29, 5.98, 7.89]}}, {"charge": "0", "unpaired_electrons": 0, "carriers": "on or beside the defect", "lowest_of_the_charges_tried_at_fermi_levels": "above 1.33 eV and below 4.61 eV", "formation_energy_in_r2scan_ev": 6.21, "bonds_of_the_added_Bi": "O at 2.07, O at 2.16, O at 2.17, O at 2.26, O at 2.46 Å", "other_minima": [{"uncorrected_energy_over_this_in_hse06_ev": 0.26, "unpaired_electrons": 0}], "unpaired_electrons_tried_in_either_method": [0, 2], "starts": {"HSE06": 2, "r²SCAN": 20}, "largest_force_ev_per_angstrom": 0.02, "relaxed_positions_of_atoms_that_moved_over_0.15_angstrom": {"Al3": [3.05, 7.75, 7.3], "Al7": [7.2, 5.99, 4.95], "Al18": [10.24, 9.12, 8.16], "Al21": [3.15, 4.76, 5.52], "Al23": [5.41, 6.23, 7.71], "Al25": [0.73, 5.83, 7.04], "Hf33": [1.44, 6.04, 10.08], "Hf39": [10.23, 3.55, 9.08], "O43": [1.89, 6.69, 8.08], "O44": [9.26, 10.55, 8.24], "O51": [1.52, 4.53, 6.12], "O52": [6.51, 5.64, 6.49], "O58": [3.14, 5.4, 3.89], "O65": [9.17, 7.9, 7.57], "O71": [2.73, 9.31, 8.14], "O80": [8.43, 4.53, 9.46], "O81": [3.81, 6.21, 6.27], "O84": [6.85, 6.96, 8.75], "O88": [-0.2, 6.7, 5.78], "O91": [9.06, 2.27, 7.91], "O93": [10.71, 5.39, 8.26], "O100": [2.11, 4.56, 1.65], "O102": [4.74, 7.85, 7.85], "O105": [5.79, 5.67, 3.93], "O107": [1.42, 4.12, 9.78], "Bi112": [8.35, 5.91, 7.79]}}, {"charge": "−1", "unpaired_electrons": 1, "carriers": "on or beside the defect", "lowest_of_the_charges_tried_at_fermi_levels": "above 4.61 eV", "formation_energy_in_r2scan_ev": 9.93, "correction_included_in_hse06_ev": -0.09, "bonds_of_the_added_Bi": "O at 2.12, O at 2.19, O at 2.27, O at 2.28 Å", "atoms_with_most_spin": [{"atom": "Bi112", "spin": 0.33}, {"atom": "Hf33", "spin": 0.15, "from_the_added_atom_angstrom": 3.7, "bonds": "O at 1.94, O at 1.95, O at 2.04, O at 2.23, O at 2.29 Å"}], "unpaired_electrons_tried_in_either_method": [1], "starts": {"HSE06": 1, "r²SCAN": 30}, "largest_force_ev_per_angstrom": 0.032, "relaxed_positions_of_atoms_that_moved_over_0.15_angstrom": {"Al18": [10.34, 9.11, 8.05], "O52": [6.76, 5.63, 6.68], "O65": [9.28, 7.86, 7.45], "O67": [1.13, 6.76, 1.15], "O73": [0.41, 9.05, 6.87], "O80": [8.28, 4.24, 9.42], "O84": [6.93, 7.24, 8.91], "O93": [10.25, 5.0, 7.65], "O96": [8.06, 1.72, 0.8], "Bi112": [8.93, 6.36, 8.89]}}]}